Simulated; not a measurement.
{"formula": "PdAg2S", "space_group": "Cmcm", "property": "surface energy and work function", "of": {"face": "(1 0 0)", "termination": "Ag, with PdS at 1.54 Å beneath it as cut"}, "method": {"name": "r²SCAN on a slab", "program": "dft", "known_error": "In our r²SCAN tests, work functions were 0.2 eV too low on average and up to 0.7 (37 faces of 16 crystals), and five elements' mean surface energies within 21% of measurement; compounds' are untested."}, "notes": ["The surface stress is rough: in our test on one face of a metal, it went from 0.8 to 1.9 N/m with the mesh and the thickness.", "The cut breaks 23.1 Ag–Ag (3.06 to 3.25 Å), 23.1 Pd–Ag (3.06 Å) and 11.6 Ag–S (2.60 Å) bonds per nm², for the two new faces together.", "The slab is bare and stoichiometric. A learned potential (PET-OMat) chose its cut and starting positions, from which r²SCAN relaxed it. A reconstruction may have been missed, and no other thickness was tried.", "The remaining notes are on the crystal's structure and ground state.", "r²SCAN puts Cu's and Ag's filled d levels too high, so such a compound's gap is typically 0.6 to 1.1 eV too narrow, and can close."], "structure": {"cell": {"a": 8.034, "b": 5.817, "c": 5.949}, "sites": [["Pd", "4a", 0, 0, 0], ["Ag", "8g", 0.1917, 0.3285, 0.25], ["S", "4c", 0, 0.6951, 0.25]], "relaxed_in": "r²SCAN", "starting_structure": "a calculated one from the Open Quantum Materials Database", "slab": {"atoms": 24, "thickness_A": 12.1, "surface_cell": {"a": 5.82, "b": 5.95, "gamma": 90.0}}}, "values": {"surface_energy_J_per_m2": 0.85, "work_function_eV": 3.5, "tensile_surface_stress_averaged_over_directions_N_per_m": -0.6, "outer_atoms_move_out_from_slab_middle_A": {"Ag": -0.29}}, "ground_state": {"method": "r²SCAN", "program": "dft", "energy_above_hull_meV_per_atom": 38, "magnetic_order": "none"}, "run_times": {"this_property": ["The learned potential PET-OMat, first guess at the structure, which DFT may not use (8 atoms): 12 s on 4 vCPUs (Intel Xeon).", "The learned potential PET-OMat, screening and relaxations of candidate slabs, 3 runs (at most 112 atoms): from 41 s (1 face) to 4.7 min (15 faces) on 16 vCPUs (Intel Xeon), summing to 6.2 min.", "r²SCAN relaxation in a fixed cell, 4 runs (cell with vacuum): from 29 s (24 atoms, 49 k-points, 4 steps) to 3.0 min (48 atoms, 32 k-points, 10 steps) on 16 vCPUs (AMD EPYC), summing to 5.0 min.", "r²SCAN single point, 8 runs: from 14 s (8 atoms, 11×11×11 k-mesh) to 2.0 min (48 atoms, 66 k-points, cell with vacuum) on 16 vCPUs (AMD EPYC), summing to 5.8 min.", "Together these used 4.5 vCPU-hours.", "These runs were for 4 cuts of its faces together."]}}